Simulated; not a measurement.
{"formula": "CH2CoO3", "space_group": "R-3", "property": "effective masses", "method": {"name": "r²SCAN+U+rVV10 without spin–orbit coupling or phonons, as the bare bands' conductivity masses, averaged over each edge's carriers at 300 K", "program": "The DFT code and BoltzTraP2 26.3.1"}, "notes": ["A carrier's mass is the harmonic mean over directions.", "The distance to the next band is the least at one k-point, among the states within 0.1 eV of the edge.", "The masses are averaged over magnetic domains.", "A density-of-states mass is that of one band with both spins which would hold as many carriers.", "The moments are held in their order, which a real crystal may have lost at 300 K. Another order, even of nearly the same energy, can halve or double a heavy mass.", "Values are capped at 50 mₑ. A heavier mass is only rough, and the interpolation's noise can make it far too light.", "These masses can depend strongly on the U, and with the same U two codes differed by a quarter in one of our tests. Real carriers in such a crystal may hop as small polarons, which are left out.", "Coordinates of k are in the reciprocal axes of the conventional cell.", "The remaining notes are on the crystal's structure and ground state.", "In our tests on oxides, the gap in r²SCAN with a U missed measured ones by 0.5 eV on average, and was about as often too wide as too narrow.", "r²SCAN+U+rVV10 can choose the wrong magnetic order, or give one to a crystal that really has none."], "caution": "Some of these results are doubtful; see the notes after them.", "structure": {"cell": {"a": 11.57, "c": 11.535}, "sites": [["Co", "18f", 0.0579, 0.2121, 0.4127], ["H", "18f", 0.0763, 0.8775, 0.8359], ["H", "18f", 0.0643, 0.2518, 0.6401], ["C", "18f", 0.0045, 0.2276, 0.1589], ["O", "18f", 0.0007, 0.298, 0.0787], ["O", "18f", 0.0484, 0.1761, 0.5924], ["O", "18f", 0.0673, 0.4946, 0.903]], "relaxed_in": "r²SCAN+U+rVV10 (U = 2.3 eV on Co)", "starting_structure": "a measured one from the Crystallography Open Database"}, "values": {"electron_mass_mₑ": 29, "electron_masses_by_direction_mₑ": {"in the ab plane": 27, "along c": 37}, "electron_density_of_states_mass_mₑ": 10, "effective_density_of_conduction_states_at_300_K_per_cm3": 8.3e+20, "conduction_bottom_at": "zone-boundary point k = (0, 1, 0.5)", "distance_to_the_next_conduction_band_of_its_spin_eV": 0.01, "distance_to_the_conduction_bottom_of_the_other_spin_eV": 0.04, "hole_mass_mₑ": "over 50", "hole_masses_by_direction_mₑ": {"in the ab plane": "over 50", "along c": "over 50"}, "hole_density_of_states_mass_mₑ": 22, "effective_density_of_valence_states_at_300_K_per_cm3": 2.6e+21, "valence_top_at": "zone-boundary point k = (0.5, 0.5, 0)", "distance_to_the_next_valence_band_of_its_spin_eV": 0.0, "distance_to_the_valence_top_of_the_other_spin_eV": 0.02}, "ground_state": {"method": "r²SCAN+U+rVV10", "program": "dft", "energy_above_hull_meV_per_atom": 87, "magnetic_order": "ferrimagnetic", "kind_of_order_is_decided_in_this_method": false}, "notes_on_the_results": {"notes": ["The valence band comes within 0.02 eV of its top at the zone-boundary point k = (0, 1, 0.5) too.", "Holes, whose edge lies at the zone-boundary point k = (0.5, 0.5, 0): 98 mₑ in the ab plane and 140 along c, with a harmonic mean of 110. Their band comes within 0.02 eV of that edge at the zone-boundary point k = (0, 1, 0.5), where the gap counts as direct. Their density-of-states mass, that of one band with both spins which would hold as many carriers as all their valleys do, is 21.9 mₑ. At the edge's own wavevector, the next band of its spin lies 0.01 eV lower. Among the states within 0.1 eV of the edge, that vertical distance falls to zero. The other spin's edge lies about 0.02 eV lower.", "The remaining notes are on the crystal's structure and ground state.", "The lowest calculated mixture of competing phases rests on the fitted energy of Co, with which that metal's compounds are usually off by 0.1 eV for each of its atoms, and seldom by over 0.3. Alloys and other metal-rich compounds of Co are left out in r²SCAN+U+rVV10, and one of them might lower the mixture.", "The magnetic order is undecided, since the lowest states are too close to rank with confidence."], "on_the_method": {"known_error": "We have no test on magnets or on bands as narrow as its electrons' and holes', whose masses depend strongly on the functional and the U, and whose real carriers often hop as small polarons."}}, "run_times": {"this_property": ["r²SCAN+U+rVV10 single point with band energies, 5 runs (42 atoms, 100 k-points, spin-polarised): from 38 s (bands at 1 k-point) to 2.5 min (bands at 320 k-points) on 16 vCPUs (AMD EPYC), summing to 8.2 min.", "BoltzTraP2, band interpolation and Boltzmann transport (42 atoms, 22 bands, 180 irreducible k-points): 6 s on 4 vCPUs (Intel Xeon).", "Together these used 2.2 vCPU-hours."]}}